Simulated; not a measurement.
{"formula": "Rb6CdF8", "space_group": "Fm-3m", "property": "spin–orbit splittings at the band edges", "method": {"name": "r²SCAN with spin–orbit coupling", "program": "dft", "known_error": "In our tests on 11 semiconductors with no atom heavier than tellurium, r²SCAN's split-off energies were typically 5% under the measured ones (in Carrier and Wei, arXiv:cond-mat/0403409), while its gaps are usually too narrow, and its spin splittings have had only one test against measurement (Sakano et al., arXiv:1205.3005)."}, "notes": ["The bands, and so the gap, were made self-consistent with spin–orbit coupling, with no atom moved.", "The crystal has an inversion, which with time reversal keeps every level twofold, so no band's spins are split.", "The remaining notes are on the crystal's structure and ground state.", "The gap of a halide in r²SCAN is typically 25 to 35% too narrow, by our tests."], "values": {"r²SCAN_gap_without_the_coupling_eV": 5.26, "r²SCAN_gap_with_the_coupling_eV": 5.26, "valence_top_at": "X", "conduction_bottom_at": "Γ", "valence_spin_splitting_meV": 0, "valence_spin_splitting_coefficient_α_eV_Å": 0, "conduction_spin_splitting_meV": 0, "conduction_spin_splitting_coefficient_α_eV_Å": 0}, "structure": {"cell": {"a": 11.094}, "sites": [["Rb", "24d", 0, 0.25, 0.25], ["Cd", "4a", 0, 0, 0], ["F", "8c", 0.25, 0.25, 0.25], ["F", "24e", 0.2042, 0, 0]], "relaxed_in": "r²SCAN", "starting_structure": "a calculated one, made by putting other elements into a structure from the Materials Project or the Crystallography Open Database and relaxing it with the learned potential PET-OMat"}, "ground_state": {"method": "r²SCAN", "program": "dft", "energy_above_hull_meV_per_atom": 14, "magnetic_order": "none"}, "notes_on_the_results": {"notes": ["Without the coupling, neither edge is a threefold level that lies clear of the other bands, so no split-off energy is given."]}, "run_times": {"this_property": ["r²SCAN+SOC single point with band energies (15 atoms, 3×3×3 k-mesh, with a search for the band edges over many further k-points): 8 s on 16 vCPUs (Intel Xeon)."]}}